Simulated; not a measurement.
{"formula": "SrHfO3", "space_group": "R-3c", "property": "refractive index and optical absorption", "method": {"name": "r²SCAN by independent particles, moved to HSE06's gap, without excitons, local fields, phonons or spin–orbit coupling", "program": "dft", "known_error": "In our tests on 54 crystals with direct gaps over 1.2 eV, it missed the refractive index measured below the gap by 3% on average, while Abbe numbers were about a quarter too high, and absorption near the edge was often only half the measured."}, "notes": ["The remaining notes are on the crystal's structure and ground state.", "The gap in r²SCAN is typically 20 to 30% too narrow, by our tests."], "caution": "Some of these results are doubtful; see the notes after them.", "values": {"refractive_index_at_long_wavelengths": 1.95, "electronic_permittivity": 3.81, "refractive_index_at_589_nm": 1.98, "refractive_index_at_589_nm_by_polarisation": {"across c": 1.99, "along c": 1.97}, "birefringence_at_long_wavelengths": 0.023, "birefringence_at_589_nm": 0.024, "abbe_number": 45, "onset_of_direct_absorption_at_1_per_μm_eV": 5.96, "onset_above_band_gap_eV": 0.19, "onset_of_direct_absorption_at_10_per_μm_eV": 6.33, "direct_absorption_at_589_nm_per_μm": 0, "efficiency_of_an_ideal_solar_cell_0.5_μm_thick_by_direct_absorption_percent": 0.0}, "structure": {"cell": {"a": 5.8, "c": 14.106}, "sites": [["Sr", "6a", 0, 0, 0.25], ["Hf", "6b", 0, 0, 0], ["O", "18e", 0.4371, 0, 0.25]], "relaxed_in": "r²SCAN", "starting_structure": "a calculated one from the Open Quantum Materials Database"}, "ground_state": {"method": "r²SCAN", "program": "dft", "energy_above_hull_meV_per_atom": 0, "magnetic_order": "none"}, "notes_on_the_results": {"notes": ["Every transition is moved up by 1.06 eV, which makes the least direct gap 5.79 eV, as in HSE06. The band gap in HSE06 is 5.77 eV, and without phonons nothing is absorbed between the two.", "The transition across r²SCAN's least direct gap, at Γ, is weak: its Kane energy 2|p|²/m is 0.35 eV, as a mean over polarisations (0.00 across c and 1.1 along c). The first transition at that point whose mean Kane energy is 1 eV or more lies 0.25 eV higher.", "The polarisations' onsets lie close together: their spread, from where one reaches 1 per μm to where all do, is 0.05 eV.", "Up to 13 eV, the mean ε₂, smoothed, has a peak of 6.3 at 8.4 eV.", "Spin–orbit coupling, which is left out, narrows the least direct gap by 0.09 eV, and may move the onsets by as much.", "The onsets share the error of HSE06's gap. In our tests on crystals other than halides to which it gave 4 to 6 eV, HSE06 missed 14 measured band gaps by 0.4 eV on average, nearly always too narrow, and 28 edges of absorption by as much, either way."]}, "run_times": {"this_property": ["HSE06 single point with band energies (10 atoms, 50 k-points, bands at 3 k-points): 12 s on 16 vCPUs (AMD EPYC).", "r²SCAN single point with independent-particle optics, 2 runs (10 atoms, 5×5×5 k-mesh): 10 s (1 k-point for the optics, 40 empty bands) and 3.5 min (51 empty bands) on 4 vCPUs (AMD EPYC).", "Together these used 18 vCPU-minutes."]}}